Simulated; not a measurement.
{"formula": "Mn2RhSn", "space_group": "F-43m", "property": "magnetic moments under pressure", "method": {"name": "r²SCAN, from cells of slightly less and more volume with the shape and atoms relaxed, at 0 K", "program": "dft", "known_error": "In our tests of r²SCAN on three strongly magnetic metals, the net moment's fall with pressure was within 12% of the measured one in two of them, but three times too small in YFe₂, and in 29 crystals whose d ln m/d ln V was 1 or more, another meta-GGA found no magnetic order in half, and typically differed by a factor of two in the rest."}, "notes": ["r²SCAN can give V, Cr or Mn moments that are too large, or that the real metal lacks, and may then make it far too soft. In one test, on ten metals in which a third or more of the atoms were of those elements and had at least 1 μB, three bulk moduli were 24 to 43% below the measured ones, and the rest within 18%.", "The values leave out spin–orbit coupling.", "The remaining notes are on the crystal's structure and ground state.", "r²SCAN can give a metal moments that are too large, or that the real one lacks, and can choose the wrong order.", "r²SCAN's large moments on Mn made several metals' volumes over 5% too large in our tests."], "caution": "Some of these results are doubtful; see the notes after them.", "values": {"log_moment_slope_with_log_volume": 0.54, "hydrostatic_bulk_modulus_GPa": 128}, "structure": {"cell": {"a": 6.317}, "sites": [["Mn", "4a", 0, 0, 0], ["Mn", "4c", 0.25, 0.25, 0.25], ["Rh", "4b", 0.5, 0.5, 0.5], ["Sn", "4d", 0.75, 0.75, 0.75]], "relaxed_in": "r²SCAN", "starting_structure": "a calculated one from the Alexandria database"}, "ground_state": {"method": "r²SCAN", "program": "dft", "energy_above_hull_meV_per_atom": 32, "magnetic_order": "ferrimagnetic"}, "notes_on_the_results": {"notes": ["With 2% less and more volume (steps of 0.02 in ln V), and the shape and atoms relaxed, in the same magnetic order, the pressure changes by +2.67 and −2.43 GPa, which is a bulk modulus of 128 GPa.", "The integral of the spin density's size, which is 2.09 μB per atom, changes by −1.09% when squeezed and by +1.05% when stretched, so d ln m/d ln V is 0.54. The net moment changes by +0.016 and −0.015 μB per formula unit.", "In this method a strain lowers the structure's energy, so it is mechanically unstable, and these results are for it with its symmetry kept.", "The remaining notes are on the crystal's structure and ground state.", "The crystal lies 32 meV per atom above another structure of this formula, one from our own calculations in space group I-4m2."]}, "run_times": {"this_property": ["r²SCAN relaxation in a fixed cell, 3 runs (4 atoms, 15×15×15 k-mesh, spin-polarised, 1 step): 11 to 17 s each on 16 vCPUs (Intel Xeon), summing to 39 s."]}}